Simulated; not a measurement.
{"material": "amorphous Ge₄₇Sb₉Se₂₉Te₁₅", "nominal_atomic_percent": {"Ge": 47.0, "Sb": 9.0, "Se": 29.0, "Te": 15.0}, "how_its_cells_were_made": "A learned potential (a NEP) cooled 6 melts of about 100 atoms (starting temperature 1200 K) at 0.7 K/ps, under 0.3 GPa, and another, PET-MAD, annealed them. VASP, in r²SCAN+rVV10 without spin, then relaxed each glass's atoms and volume at 0 K. The melts were cooled under a load, which was chosen to bring six trial glasses near their measured densities. So fast a quench leaves more disorder than a real glass has, and the composition may really crystallise or unmix.", "cell": "Number 5 of 6. One cell's values scatter about the glass's.", "atoms_in_the_cell": {"Ge": 47, "Sb": 8, "Se": 29, "Te": 15}, "structure": {"method": "A learned potential's quench, last relaxed in r²SCAN+rVV10 by our DFT code.", "cubic_cell_side_angstrom": 14.025, "positions_angstrom": {"Ge": [[0.12, 0.55, 4.05], [0.13, 1.19, 7.93], [7.65, 13.33, 3.15], [3.24, 12.39, 2.74], [5.0, 9.02, 7.54], [7.3, 5.74, 0.0], [3.52, 5.52, 13.95], [9.18, 4.59, 9.33], [8.7, 10.14, 4.79], [3.02, 5.41, 8.48], [7.4, 8.69, 8.2], [10.36, 9.66, 2.96], [13.63, 5.42, 11.49], [3.19, 0.75, 11.18], [8.62, 6.3, 5.37], [1.75, 13.28, 12.48], [8.23, 2.25, 9.3], [2.46, 3.26, 5.91], [12.78, 10.1, 3.46], [13.29, 9.02, 9.33], [13.66, 13.28, 11.32], [7.28, 6.28, 8.87], [3.71, 8.81, 1.91], [9.71, 14.0, 9.52], [6.63, 2.57, 5.42], [6.3, 9.89, 4.22], [12.18, 5.93, 7.91], [2.68, 10.98, 12.9], [6.19, 10.1, 11.01], [0.41, 3.1, 11.8], [8.9, 4.48, 1.57], [7.98, 2.75, 3.13], [9.76, 0.79, 0.81], [7.07, 13.26, 6.81], [6.87, 8.04, 12.41], [1.9, 12.99, 4.8], [11.42, 5.6, 10.23], [13.75, 12.89, 8.88], [12.74, 3.5, 5.3], [11.73, 11.8, 11.62], [11.53, 7.97, 13.48], [12.74, 11.58, 1.43], [12.6, 10.24, 13.33], [1.38, 0.65, 0.44], [12.04, 3.18, 1.92], [0.69, 11.09, 5.82], [3.78, 6.3, 4.38]], "Sb": [[12.32, 1.5, 11.76], [2.92, 7.56, 6.69], [13.04, 0.24, 1.56], [5.16, 4.05, 11.47], [5.6, 2.76, 8.86], [6.74, 0.13, 11.69], [9.43, 7.88, 1.19], [5.02, 14.0, 9.36]], "Se": [[6.64, 5.65, 6.66], [0.88, 2.87, 3.94], [14.01, 4.52, 7.22], [12.43, 11.6, 5.31], [7.69, 4.18, 12.08], [4.25, 3.95, 4.31], [7.99, 10.63, 9.44], [12.6, 8.09, 7.13], [9.19, 8.54, 6.58], [10.18, 4.89, 6.96], [0.62, 9.68, 12.3], [1.91, 10.95, 1.3], [10.33, 11.79, 1.9], [9.85, 13.21, 11.99], [10.33, 3.18, 0.05], [5.07, 6.44, 9.87], [5.9, 0.21, 4.7], [5.01, 10.89, 5.95], [5.62, 11.98, 12.52], [3.18, 0.66, 2.03], [7.23, 1.14, 1.4], [12.63, 0.93, 5.93], [13.12, 6.15, 13.71], [11.65, 1.72, 9.26], [9.13, 12.23, 5.77], [1.3, 3.03, 0.01], [2.14, 2.71, 10.21], [4.22, 10.03, 9.58], [5.44, 4.63, 1.14]], "Te": [[10.28, 1.47, 3.47], [2.12, 6.52, 2.26], [8.81, 1.47, 6.81], [1.33, 10.8, 8.31], [10.95, 5.47, 2.94], [4.27, 8.1, 13.39], [1.43, 6.91, 10.26], [11.51, 11.43, 8.97], [8.18, 9.93, 13.79], [6.0, 7.41, 3.31], [4.77, 1.63, 13.09], [2.85, 0.57, 6.59], [5.71, 11.38, 2.11], [0.98, 8.94, 4.41], [10.56, 7.93, 11.02]]}}, "density": {"method": "The volume that VASP's r²SCAN+rVV10 gave after the learned potential's quench.", "known_error": "It was about 4% under the measured density in 32 chalcogenide glasses and films.", "g_per_cm3": 5.17}, "thermal_conductivity": {"method": "Calculated by the harmonic theory of Allen and Feldman, in r²SCAN+rVV10 without spin, by our plane-wave PAW DFT code. That relaxed the cell's atoms again at its volume, to 0.003 eV/Å, and found its force constants by perturbation theory, at 300 eV and Γ. They were interpolated to 4×4×4 wavevectors. The long-ranged forces of the Born charges are left out in this cell, and the levels there are smeared by 0.05 eV. A mode's diffusivity sums its couplings to the others by the heat flux, and we gave that sum's delta function a Gaussian's standard deviation of 0.38 meV, which is four spacings of the lower half of the modes. The modes have Bose–Einstein statistics, and the structure is frozen at every temperature. Anharmonicity, the long free paths of sound waves, any electrons' heat and a film's interfaces are left out.", "known_error": "It usually reads low, and it failed its check on changes. For about 35 chalcogenide glasses and films at room temperature, it gave a median of about 0.75 of the measured value, and 0.6 to 1.15 for eight in ten. Most bulk selenides read about 0.7, as did Ge₂Sb₂Te₅, the best-measured film, while one laboratory's films and two Te-rich glasses mostly read high. It followed the changes among bulk Ge–Ga–Se glasses, but among like tellurides it did worse than assuming none. Other temperatures are unchecked, and many such glasses soften or crystallise below 600 K.", "at_300_k_w_per_m_k": 0.19, "along_x_y_and_z_at_300_k_w_per_m_k": [0.178, 0.204, 0.188], "by_temperature_w_per_m_k": {"100 K": 0.173, "150 K": 0.183, "200 K": 0.187, "250 K": 0.189, "300 K": 0.19, "400 K": 0.191, "500 K": 0.192, "600 K": 0.192}, "notes_on_the_results": {"cautions": ["Its response to a field was very uneven, or off by over 10% by the program's estimate, so it was run again without the field."]}}, "run_times": ["r²SCAN+rVV10 relaxation, perturbation theory with a field and Allen–Feldman sums in our DFT code (99 atoms): 940 s on 16 vCPUs (AMD EPYC).", "r²SCAN+rVV10 relaxation, perturbation theory and Allen–Feldman sums in our DFT code (99 atoms): 858 s on 16 vCPUs (AMD EPYC)."]}